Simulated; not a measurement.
{"formula": "KBiP4O12", "space_group": "P2_1/c", "property": "electric field gradients and quadrupole couplings", "method": {"name": "r²SCAN", "program": "dft", "known_error": "In our tests on 74 crystals, 83 quadrupole couplings of various elements lay typically 10% from the measured ones, and within 25% four times in five, though small ones can be far off."}, "notes": ["The gradients are for atoms at rest. Vzz is the tensor's principal value of largest size. A coupling is the size of eQVzz/h, for the isotope's tabulated quadrupole moment Q (Stone, IAEA, INDC(NDS)-0833, 2021, and for Bi arXiv:2503.19488). A site's number counts its element's sites in the structure's order. The gradients are calculated with harder PAW data than usual, which can change the gradients at elements other than Bi by about a tenth.", "Spin–orbit coupling is left out, which can move the gradients at and beside Bi. In our tests it moved some heavy elements' by next to nothing, and Bi's in Bi₂Se₃ by over half.", "The remaining notes are on the crystal's structure and ground state.", "With spin–orbit coupling a gap in r²SCAN is usually too narrow, so it needn't be nearer the real one than the gap without."], "caution": "The crystal's structure or ground state is in some doubt; see the notes after the results.", "values": {"sites": {"K": {"Vzz_1e21_V_per_m2": -1.66, "asymmetry": 0.71, "isotope": "39K", "quadrupole_coupling_size_MHz": 2.42, "highest_NQR_line_MHz": 1.31}, "Bi": {"Vzz_1e21_V_per_m2": -13.1, "asymmetry": 0.61, "Vzz_axis": "at 31° to its shortest bond (to O)", "isotope": "209Bi", "quadrupole_coupling_size_MHz": 134, "highest_NQR_line_MHz": 21.6}, "P1": {"Vzz_1e21_V_per_m2": -7.56, "asymmetry": 0.59}, "P2": {"Vzz_1e21_V_per_m2": -7.93, "asymmetry": 0.52}, "P3": {"Vzz_1e21_V_per_m2": -7.92, "asymmetry": 0.39}, "P4": {"Vzz_1e21_V_per_m2": -7.73, "asymmetry": 0.42}, "O1": {"Vzz_1e21_V_per_m2": 13.0, "asymmetry": 0.46, "isotope": "17O", "quadrupole_coupling_size_MHz": 8.07, "highest_NQR_line_MHz": 2.33}, "O2": {"Vzz_1e21_V_per_m2": 7.97, "asymmetry": 0.35, "isotope": "17O", "quadrupole_coupling_size_MHz": 4.93, "highest_NQR_line_MHz": 1.45}, "O3": {"Vzz_1e21_V_per_m2": 8.67, "asymmetry": 0.18, "isotope": "17O", "quadrupole_coupling_size_MHz": 5.37, "highest_NQR_line_MHz": 1.6}, "O4": {"Vzz_1e21_V_per_m2": 13.5, "asymmetry": 0.31, "isotope": "17O", "quadrupole_coupling_size_MHz": 8.33, "highest_NQR_line_MHz": 2.45}, "O5": {"Vzz_1e21_V_per_m2": 8.35, "asymmetry": 0.42, "isotope": "17O", "quadrupole_coupling_size_MHz": 5.17, "highest_NQR_line_MHz": 1.5}, "O6": {"Vzz_1e21_V_per_m2": 13.6, "asymmetry": 0.44, "isotope": "17O", "quadrupole_coupling_size_MHz": 8.39, "highest_NQR_line_MHz": 2.43}, "O7": {"Vzz_1e21_V_per_m2": 13.1, "asymmetry": 0.49, "isotope": "17O", "quadrupole_coupling_size_MHz": 8.08, "highest_NQR_line_MHz": 2.32}, "O8": {"Vzz_1e21_V_per_m2": 9.21, "asymmetry": 0.14, "isotope": "17O", "quadrupole_coupling_size_MHz": 5.7, "highest_NQR_line_MHz": 1.7}, "O9": {"Vzz_1e21_V_per_m2": 8.85, "asymmetry": 0.26, "isotope": "17O", "quadrupole_coupling_size_MHz": 5.48, "highest_NQR_line_MHz": 1.62}, "O10": {"Vzz_1e21_V_per_m2": 9.07, "asymmetry": 0.13, "isotope": "17O", "quadrupole_coupling_size_MHz": 5.62, "highest_NQR_line_MHz": 1.68}, "O11": {"Vzz_1e21_V_per_m2": 8.44, "asymmetry": 0.22, "isotope": "17O", "quadrupole_coupling_size_MHz": 5.22, "highest_NQR_line_MHz": 1.55}, "O12": {"Vzz_1e21_V_per_m2": 8.91, "asymmetry": 0.06, "isotope": "17O", "quadrupole_coupling_size_MHz": 5.52, "highest_NQR_line_MHz": 1.65}}}, "structure": {"cell": {"a": 10.49, "b": 9.05, "c": 12.838, "beta": 126.09}, "sites": [["K", "4e", 0.2541, 0.0752, 0.0465], ["Bi", "4e", 0.3154, 0.7255, 0.8147], ["P", "4e", 0.017, 0.022, 0.2644], ["P", "4e", 0.1957, 0.6047, 0.0167], ["P", "4e", 0.3165, 0.1703, 0.3559], ["P", "4e", 0.3834, 0.0955, 0.7395], ["O", "4e", 0.0348, 0.5471, 0.8876], ["O", "4e", 0.0576, 0.5888, 0.7018], ["O", "4e", 0.1429, 0.5894, 0.3193], ["O", "4e", 0.147, 0.1512, 0.3281], ["O", "4e", 0.1567, 0.7103, 0.0832], ["O", "4e", 0.257, 0.0497, 0.5928], ["O", "4e", 0.271, 0.2051, 0.7505], ["O", "4e", 0.3052, 0.6506, 0.9848], ["O", "4e", 0.3618, 0.0351, 0.3182], ["O", "4e", 0.4202, 0.2352, 0.4875], ["O", "4e", 0.4303, 0.5339, 0.3269], ["O", "4e", 0.4892, 0.6853, 0.7474]], "relaxed_in": "r²SCAN", "starting_structure": "a measured one from the Crystallography Open Database"}, "ground_state": {"method": "r²SCAN", "program": "dft", "energy_above_hull_meV_per_atom": 0, "magnetic_order": "none"}, "notes_on_the_results": {"notes": ["By Löwdin's projections, Bi's p orbital along the axis of Vzz holds 0.46 electrons, and the two across it 0.42 each on average. These counts move charge from anions to cations, so they compare only between sites with like neighbours, and to about 0.03 electron. In our tests an imbalance of under 0.2 electron followed the gradient poorly.", "The remaining notes are on the crystal's structure and ground state.", "The ground state's band edges weren't searched for again with spin–orbit coupling, so its gap with that may be too wide.", "Without spin–orbit coupling, a wide gap in r²SCAN of an oxide of Bi is typically within about 10% of the measured edge of absorption."]}, "run_times": {"this_property": ["r²SCAN single point with electric field gradients (72 atoms, 36 k-points, 800 eV cutoff): 88 s on 16 vCPUs (AMD EPYC).", "r²SCAN single point (72 atoms, 36 k-points): 62 s on 16 vCPUs (AMD EPYC).", "Together these used 40 vCPU-minutes."]}}